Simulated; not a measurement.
{"formula": "SrGa2NpBr8", "space_group": "P2/m", "property": "relaxed structure and formation energy", "method": {"name": "r²SCAN+rVV10", "program": "dft", "known_error": "On compounds of Pa to Cm in our tests, with or without rVV10, it missed over 50 measured formation enthalpies by 0.07 to 0.08 eV per atom and 147 volumes by 2.2% on average."}, "notes": ["A learned potential took the relaxation's first steps, and DFT finished it. No distortion of lower symmetry was looked for, except any that an order of spins or orbitals brings, so the crystal may be unstable against one.", "The hull is built from a list of measured and predicted phases of these elements, in the same method. Most of those were relaxed by a learned potential and then loosely by DFT, which in a few left the potential's cell as it was.", "In our tests the cohesive energies of Th to Cm missed by up to 1 eV per atom.", "A label such as Br1 counts that element's sites, in the structure's order.", "Our list of phases has no other structure of this formula, so none was compared.", "A partly filled 5f shell has several states in r²SCAN, and a calculation can end in one that is up to 0.1 eV per atom above the lowest, with another gap and another ranking of the magnetic orders.", "The moments on neptunium are the spins alone, without the orbital moment, which opposes the spin and is usually as large or larger. The real moments on neptunium, and their order, may be quite different, or they may vanish.", "Neptunium has no stable isotope, so this crystal is radioactive.", "r²SCAN+rVV10 can choose the wrong magnetic order, or give one to a crystal that really has none."], "structure": {"cell": {"a": 6.795, "b": 8.779, "c": 7.067, "beta": 91.7}, "sites": [["Sr", "1a", 0, 0, 0], ["Ga", "2l", 0.5, 0.2395, 0.5], ["Np", "1b", 0, 0.5, 0], ["Br", "2m", 0.2555, 0, 0.3553], ["Br", "2n", 0.2141, 0.5, 0.3297], ["Br", "4o", 0.2443, 0.2698, 0.8617]], "relaxed_in": "r²SCAN+rVV10", "before_relaxation": {"source": "a calculated one from the Alexandria database", "space_group": "P2/m", "cell": {"a": 7.022, "b": 8.972, "c": 7.3, "beta": 92.34}, "sites": [["Sr", "1a", 0, 0, 0], ["Ga", "2l", 0.5, 0.2374, 0.5], ["Np", "1b", 0, 0.5, 0], ["Br", "2m", 0.2707, 0, 0.3375], ["Br", "2n", 0.2304, 0.5, 0.3104], ["Br", "4o", 0.2232, 0.2714, 0.8513]]}}, "values": {"formation_energy_eV_per_atom": -1.409, "energy_above_hull_meV_per_atom": 165, "cohesive_energy_eV_per_atom": 3.47, "band_gap_eV": 0.76, "gap_is_direct": true, "least_direct_gap_eV": 0.76, "density_g_per_cm3": 4.35, "volume_Å3_per_atom": 35.12, "magnetic_order": "antiferromagnetic", "kind_of_order_is_decided_in_this_method": true, "net_moment_μB_per_formula_unit": 0.0, "dimensions_of_bonding": 3, "is_polar": false, "nearest_neighbours_Å": {"Np–Br": 2.71, "Ga–Br": 2.85, "Sr–Br": 3.01}, "neighbours": {"Sr": "6 Br (2 at 3.01 and 4 at 3.07 Å) [SrBr₆ octahedron, angles 79 to 101°]", "Ga": "6 Br (2 at 2.85, 2 at 3.14 and 2 at 3.21 Å)", "Np": "6 Br (2 at 2.71 and 4 at 2.81 Å) [NpBr₆ octahedron]", "Br1": "2 Ga at 2.85 Å and 1 Sr at 3.01 Å", "Br2": "1 Np at 2.71 Å and 2 Ga at 3.21 Å", "Br3": "1 Np at 2.81 Å, 1 Sr at 3.07 Å and 1 Ga at 3.14 Å"}, "lowest_mixture_of_other_formulas": [{"formula": "SrGa2Br8", "space_group": "P2/c", "share_of_atoms": 0.458, "formation_energy_eV_per_atom": -1.354, "structure_is_by_analogy": true}, {"formula": "NpBr3", "space_group": "P6_3/m", "share_of_atoms": 0.333, "formation_energy_eV_per_atom": -1.952, "structure_is_from": "the Materials Project"}, {"formula": "SrBr2", "space_group": "P4/n", "share_of_atoms": 0.125, "formation_energy_eV_per_atom": -2.424, "structure_is_from": "the Materials Project"}, {"formula": "Ga", "share_of_atoms": 0.083}], "energy_above_that_mixture_meV_per_atom": 165}, "notes_on_the_results": {"notes": ["Through its 6 Br, Sr shares edges with 2 Np, and corners with 8 Ga. Through its 6 Br, Ga shares edges with 2 Ga, and corners with 4 Sr and 4 Np. Through its 6 Br, Np shares edges with 2 Sr, and corners with 8 Ga.", "The formation energy is relative to fcc Sr (ferromagnetic in r²SCAN+rVV10, unlike the real metal; the moments lower that metal by about 8 meV per Sr atom), α-Ga, α-Np and solid Br₂.", "Its gap is called direct or indirect in the zone of the magnetic cell, which is twice as large as the crystal's primitive cell and folds its bands. r²SCAN puts the filled 5f levels of neptunium too high and the empty ones too low, so the real gap may be much wider than r²SCAN's, as it was by 1.5 to 2 eV in our tests of three dioxides. Spin–orbit coupling, which is left out, splits the 5f bands of neptunium, and may change the band gap markedly.", "Its bands and formation energy have no values with spin–orbit coupling, since the further runs for that didn't find the crystal's gap again, even without the coupling. In r²SCAN+rVV10 their gaps are 0.76 eV with it and 0.50 eV without it, on their own k-mesh."]}, "run_times": {"relaxation_and_ground_state": ["The learned potential PET-OMat, first guess at the structure, which DFT may not use (12 atoms): 7 s on 4 vCPUs (Intel Xeon).", "r²SCAN+rVV10 single point (12 atoms, 24 k-points, spin-polarised): 5.0 min on 4 vCPUs (Intel Xeon).", "r²SCAN+rVV10 single point, 13 runs (spin-polarised): from 38 s (12 atoms, 48 k-points, light settings) to 3.3 min (12 atoms, 128 k-points) on 16 vCPUs (Intel Xeon), summing to 21 min.", "r²SCAN+rVV10 relaxation, 4 runs (spin-polarised): from 4.6 min (12 atoms, 96 k-points, 8 steps) to 9.7 min (24 atoms, 60 k-points, 8 steps) on 16 vCPUs (Intel Xeon), summing to 30 min.", "r²SCAN+rVV10 single point with band energies, 4 runs (24 atoms, spin-polarised): from 1.9 min (16 k-points, bands at 10 k-points) to 3.4 min (60 k-points, bands at 45 k-points) on 16 vCPUs (Intel Xeon), summing to 11 min.", "r²SCAN+rVV10+SOC single point with band energies (24 atoms, 16 k-points, bands at 10 k-points): 4.5 min on 16 vCPUs (AMD EPYC).", "Together these used 18 vCPU-hours."]}}